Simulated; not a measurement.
{"formula": "Sr3In", "space_group": "Immm", "property": "relaxed structure and formation energy", "method": {"name": "r²SCAN", "program": "dft", "known_error": "On alloys and other crystals with few anions or none in our tests, it missed measured formation enthalpies by 0.05 eV per atom and volumes by 1.5% on average. Its competing phases and elements may have used any of our builds. Put on one zero, their energies agreed within 0.13 meV per atom in nine of ten, but about one magnetic run in fifty ended in another state."}, "notes": ["A learned potential took the relaxation's first steps, and DFT finished it. No distortion of lower symmetry was looked for, except any that an order of spins or orbitals brings, so the crystal may be unstable against one.", "The hull is built from a list of measured and predicted phases of these elements, in the same method. Most of those were relaxed by a learned potential and then loosely by DFT, which in a few left the potential's cell as it was.", "The states at the Fermi level are averaged over about 0.1 eV.", "A label such as Sr1 counts that element's sites, in the structure's order.", "The formation energy is relative to fcc Sr (ferromagnetic in r²SCAN, unlike the real metal; the moments lower that metal by about 8 meV per Sr atom) and tetragonal In."], "caution": "Some of these results are doubtful; see the notes after them.", "values": {"formation_energy_eV_per_atom": -0.25, "energy_above_hull_meV_per_atom": 93, "cohesive_energy_eV_per_atom": 2.2, "band_gap_eV": 0.0, "states_at_fermi_level_per_eV_per_atom": 0.67, "unenhanced_sommerfeld_coefficient_mJ_per_K2_per_mol_of_atoms": 1.59, "density_g_per_cm3": 3.59, "volume_Å3_per_atom": 43.63, "magnetic_order": "ferromagnetic", "kind_of_order_is_decided_in_this_method": false, "net_moment_μB_per_formula_unit": 1.3, "dimensions_of_bonding": 3, "is_polar": false, "nearest_neighbours_Å": {"Sr–In": 3.41}, "neighbours": {"Sr1": "4 In at 3.75 Å and 10 Sr (4 at 4.07, 2 at 4.28 and 4 at 4.50 Å)", "Sr2": "2 In at 3.41 Å (78° apart) and 10 Sr at 3.97 to 4.50 Å", "In": "8 Sr (4 at 3.41 and 4 at 3.75 Å)"}, "lowest_mixture_of_other_formulas": [{"formula": "Sr28In11", "space_group": "Imm2", "share_of_atoms": 0.886, "formation_energy_eV_per_atom": -0.388, "structure_is_from": "the Materials Project"}, {"formula": "Sr", "share_of_atoms": 0.114}], "energy_above_that_mixture_meV_per_atom": 93}, "structure": {"cell": {"a": 4.282, "b": 6.164, "c": 13.224}, "sites": [["Sr", "2a", 0, 0, 0], ["Sr", "4j", 0.5, 0, 0.299], ["In", "2c", 0.5, 0.5, 0]], "relaxed_in": "r²SCAN", "before_relaxation": {"source": "a calculated one from the Alexandria database", "space_group": "Immm", "cell": {"a": 4.246, "b": 6.231, "c": 13.191}, "sites": [["Sr", "2a", 0, 0, 0], ["Sr", "4j", 0.5, 0, 0.2966], ["In", "2c", 0.5, 0.5, 0]]}}, "notes_on_the_results": {"notes": ["A rougher run with slight opposed spins ended close enough in energy to parallel spins that those may not be the lowest, so the kind of order isn't decided.", "Another structure of this formula, one built by analogy with a form of Mg₃In, in space group P6_3/mmc, lies 1 meV per atom below the crystal, which counts as a tie, and its volume is about 9% smaller.", "DFT often gives a metal weak moments that the real one lacks, so this one's may not be real."]}, "run_times": {"relaxation_and_ground_state": ["The learned potential PET-MAD, first guess at the structure, which DFT may not use (4 atoms): 15 s on 4 vCPUs (AMD EPYC).", "r²SCAN single point, 10 runs: from 3 s (4 atoms, 243 k-points, light settings) to 19 s (8 atoms, 160 k-points, spin-polarised, light settings) on 4 vCPUs, summing to 1.8 min.", "r²SCAN single point (8 atoms, 200 k-points, spin-polarised, light settings): 12 s on 16 vCPUs (Intel Xeon).", "r²SCAN relaxation, 3 runs (4 atoms): from 19 s (240 k-points, spin-polarised, 6 steps) to 44 s (1,280 k-points, spin-polarised, 5 steps) on 16 vCPUs (Intel Xeon), summing to 86 s.", "r²SCAN relaxation (4 atoms, 240 k-points, 6 steps): 18 s on 4 vCPUs (Intel Xeon).", "r²SCAN single point with band energies (4 atoms, 1,280 k-points, bands at 220 k-points, spin-polarised): 79 s on 16 vCPUs (Intel Xeon).", "Together these used 57 vCPU-minutes."]}}